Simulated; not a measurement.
{"formula": "Sr2PtZrO6", "space_group": "Fm-3m", "property": "infrared spectrum", "method": {"name": "r²SCAN, from the harmonic vibrations at Γ and the Born charges", "program": "dft", "known_error": "In our tests of r²SCAN on 200 measured infrared and Raman lines of 41 crystals, half of the frequencies were within 1.6% and nine in ten within 7%, soft ones worst, but no intensity was compared with a measurement."}, "notes": ["By symmetry, the optical modes are A1g + Eg + 2T2g, seen in Raman spectra alone; 4T1u, seen in infrared spectra alone; and T1g + T2u, seen in neither.", "Only a few kinds of bond are examined in naming a mode's motion, so it may also stretch others.", "The lines are at their harmonic, transverse frequencies, and a negative one is imaginary. Stability away from Γ wasn't calculated. Intensities are areas, averaged over directions and for a mole of the formula as it's written. A relative one has the largest as 100, and is null where symmetry forbids the line. Only the main shares of the kinetic energy are given.", "The values leave out spin–orbit coupling.", "The remaining notes are on the crystal's structure and ground state.", "In our tests on compounds of Rh, Ir, Pd, Pt or Au with oxygen or a halogen, the gap in r²SCAN was typically 30 to 50% narrower than HSE06's, which may itself be too wide.", "With spin–orbit coupling a gap in r²SCAN is usually too narrow, so it needn't be nearer the real one than the gap without."], "caution": "Some of these results are doubtful; see the notes after them.", "values": {"infrared_active_lines": 4, "strongest_line_cm-1": null, "as_calculated_for_the_unstable_structure": {"strongest_line_cm-1": 635, "its_intensity_km_per_mol": 7808, "total_intensity_km_per_mol": 11611, "highest_polar_longitudinal_frequency_cm-1": 799, "lines": [{"frequency_cm-1": -139, "symmetry": "T1g", "relative_intensity": null, "raman_active": false, "kinetic_energy": "O 100%"}, {"frequency_cm-1": 92, "symmetry": "T1u", "relative_intensity": 14, "raman_active": false, "kinetic_energy": "Sr 67%, Pt 17%"}, {"frequency_cm-1": 101, "symmetry": "T2g", "relative_intensity": null, "raman_active": true, "kinetic_energy": "Sr 98%"}, {"frequency_cm-1": 268, "symmetry": "T2u", "relative_intensity": null, "raman_active": false, "kinetic_energy": "O 100%"}, {"frequency_cm-1": 276, "symmetry": "T1u", "relative_intensity": 17, "raman_active": false, "kinetic_energy": "Zr 80%, Pt 16%"}, {"frequency_cm-1": 328, "symmetry": "T1u", "relative_intensity": 19, "raman_active": false, "kinetic_energy": "O 73%, Pt 26%"}, {"frequency_cm-1": 348, "symmetry": "T2g", "relative_intensity": null, "raman_active": true, "kinetic_energy": "O 98%"}, {"frequency_cm-1": 635, "symmetry": "T1u", "relative_intensity": 100, "raman_active": false, "kinetic_energy": "O 93%", "motion": "stretches Pt–O and Zr–O"}, {"frequency_cm-1": 761, "symmetry": "Eg", "relative_intensity": null, "raman_active": true, "kinetic_energy": "O 100%", "motion": "stretches Pt–O and Zr–O"}, {"frequency_cm-1": 847, "symmetry": "A1g", "relative_intensity": null, "raman_active": true, "kinetic_energy": "O 100%", "motion": "stretches Pt–O and Zr–O"}]}}, "structure": {"cell": {"a": 8.078}, "sites": [["Sr", "8c", 0.25, 0.25, 0.25], ["Pt", "4a", 0, 0, 0], ["Zr", "4b", 0.5, 0.5, 0.5], ["O", "24e", 0.246, 0, 0]], "relaxed_in": "r²SCAN", "starting_structure": "a calculated one from the Alexandria database"}, "ground_state": {"method": "r²SCAN", "program": "dft", "energy_above_hull_meV_per_atom": 0, "magnetic_order": "none"}, "notes_on_the_results": {"notes": ["No line or strength counts as a value, since the structure is unstable.", "The Born charges, as means over directions and each element's atoms, are 2.58 for Sr, 3.25 for Pt, 6.79 for Zr and −2.53 for O. A line's dipole needn't follow from the mean Born charges, since their principal values run from −4.67 to −1.47 for O. A flat surface's strongest phonon polariton, at which the permittivity is −1, lies at 772 cm⁻¹.", "An imaginary frequency means that in r²SCAN the crystal would distort along that vibration. Moving the atoms along the vibration at 139i cm⁻¹ would lower the space group to I4/m, R-3 or C2/m, or further, depending on how its components are combined."]}, "run_times": {"this_property": ["r²SCAN DFPT Γ-point phonons, permittivity and Born charges with their ground state (10 atoms, 5×5×5 k-mesh, further k-points of its own for the field's response): 24 s on 16 vCPUs (AMD EPYC)."]}}